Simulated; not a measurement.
{"formula": "In2CrF4", "space_group": "P2/m", "property": "Bader charges", "method": {"name": "r²SCAN+U+rVV10 (U = 1 eV on Cr), with Bader's analysis of the density", "program": "our DFT code", "known_error": "In our tests on over 100 crystals, our DFT code's and VASP's mean charges of an element differed by 0.01 e in the median, and by about 0.3 e at most, in perchlorates, where our DFT code's match a calculation with all the electrons."}, "notes": ["A Bader charge is not an oxidation state: in a salt it's usually smaller, and in an alloy it also counts how the atoms share the space.", "Our own script averages the atoms' charges, and gives any maximum of the density on a bond between two like atoms of a non-metal or metalloid to those atoms.", "Electrons between the atoms, as in an electride, count as an atom's unless the density has a maximum there.", "The remaining notes are on the crystal's structure and ground state.", "r²SCAN+U+rVV10 can choose the wrong magnetic order, or give one to a crystal that really has none."], "caution": "The crystal's structure or ground state is in some doubt; see the notes after the results.", "values": {"mean_charges_e": {"In": 0.78, "Cr": 1.65, "F": -0.8}, "mean_basin_volumes_Å3": {"In": 23.8, "Cr": 10.2, "F": 14.1}}, "structure": {"cell": {"a": 4.926, "b": 3.127, "c": 7.743, "beta": 106.65}, "sites": [["In", "2m", 0.3109, 0, 0.6232], ["Cr", "1b", 0, 0.5, 0], ["F", "2m", 0.0762, 0, 0.8524], ["F", "2n", 0.443, 0.5, 0.1811]], "relaxed_in": "r²SCAN+U+rVV10 (U = 1 eV on Cr)", "starting_structure": "a calculated one from the Alexandria database"}, "ground_state": {"method": "r²SCAN+U+rVV10", "program": "our DFT code", "energy_above_hull_meV_per_atom": 155, "magnetic_order": "antiferromagnetic", "kind_of_order_is_decided_in_this_method": false}, "notes_on_the_results": {"notes": ["The remaining notes are on the crystal's structure and ground state.", "The crystal's strongest bonds, judged by their lengths, formed layers before its relaxation, and now form a three-dimensional network.", "The magnetic order is undecided, since the lowest states are too close to rank with confidence.", "The crystal comes out as a metal with its U, which suits insulators: a U favours moments, and an order of charges or orbitals that would open a gap can be missed."]}, "run_times": {"this_property": ["Our DFT code, r²SCAN+U+rVV10 single point with Bader charges (14 atoms, 384 k-points, spin-polarised): 46 s on 16 vCPUs (AMD EPYC)."]}}